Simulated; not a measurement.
{"formula": "NiPS3", "space_group": "C2/m", "property": "the gap and the moments in a hybrid functional", "method": {"name": "a hybrid functional, starting from the crystal as relaxed in r²SCAN+rVV10", "program": "dft", "settings": {"hybrid": "r2SCAN0"}, "run_in": "r²SCAN0", "as_run": ["The DFT code calculated the crystal as relaxed in r²SCAN+rVV10, with no atom moved and in its magnetic order, in r²SCAN0, which has 25% exact exchange at every range, with the rest of exchange and correlation from r²SCAN."], "in_general": "Bands and any moments are made self-consistent in the hybrid from the ground state's magnetic order, with atoms held and without spin–orbit coupling. The less a crystal screens, the more exact exchange it needs. In our tests against 125 nonmagnetic solids' measured gaps, HSE06 was mostly nearer where PBE0 gave under 5 eV, which averaged 0.5 too wide. PBE0 was nearer above. Beyond 6.5 eV both fell short. The DFT code gives the levels and the moments, and our own scripts find the band edges among them."}, "notes": ["The DFT code calculated the crystal as relaxed in r²SCAN+rVV10, with no atom moved and in its magnetic order, in r²SCAN0, which has 25% exact exchange at every range, with the rest of exchange and correlation from r²SCAN."], "values": {"band_gap_by_r²SCAN0_in_eV": 4.34}, "structure": {"cell": {"a": 5.806, "b": 10.053, "c": 6.628, "beta": 106.88}, "sites": [["Ni", "4g", 0, 0.1666, 0], ["P", "4i", 0.4424, 0, 0.8295], ["S", "4i", 0.2384, 0, 0.241], ["S", "8j", 0.2516, 0.3287, 0.2403]], "relaxed_in": "r²SCAN+rVV10", "starting_structure": "a calculated one from the Materials Project"}, "notes_on_the_results": {"notes": ["Band gap (r²SCAN0): 4.34 eV, direct. That is in the zone of the magnetic cell, which is twice as large as the crystal's primitive cell and folds its bands. r²SCAN+rVV10's own gap is 1.54 eV, and its least direct gap is 1.64 eV.", "Moments in r²SCAN0: Ni 1.62 (1.39 before) μB, with a net moment of 0.00 μB per formula unit."]}, "run_times": {"this_calculation": ["r²SCAN0 single point with band energies (20 atoms, 18 k-points, bands at 12 k-points, spin-polarised): 88 s on 16 vCPUs (Intel Xeon)."]}}